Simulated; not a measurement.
{"formula": "La5Te5S", "space_group": "C2/m", "property": "plasma frequency and Fermi velocity", "method": {"name": "r²SCAN+rVV10", "program": "The DFT code and BoltzTraP2 26.3.1", "known_error": "In our tests on 28 metals, its plasma frequencies missed the measured ones by 13% in the median and were mostly too high, most of all in the magnets Fe and FeSn, at 1.7 and 2.6 times the measured."}, "notes": ["BoltzTraP2 interpolated the bands from 1171 irreducible k-points. The sums over the Fermi surface are at 300 K, without spin–orbit coupling. The plasma frequency is Drude's, unscreened. All electrons are taken to have one mean free path λ, which isn't calculated. Correlations that make electrons heavier are left out."], "values": {"plasma_frequency_eV": 3.03, "rms_fermi_velocity_1e5_m_per_s": 5.11, "resistivity_times_mean_free_path_1e-16_ohm_m2": 28.7, "lowest_plasma_frequency_eV": 2.55, "highest_plasma_frequency_eV": 3.59, "resistivity_times_mean_free_path_along_best_axis_1e-16_ohm_m2": 22.5, "resistivity_times_mean_free_path_along_worst_axis_1e-16_ohm_m2": 37.5}, "structure": {"cell": {"a": 14.205, "b": 6.357, "c": 8.905, "beta": 108.64}, "sites": [["La", "2a", 0, 0, 0], ["La", "4i", 0.3435, 0, 0.1589], ["La", "4i", 0.3434, 0, 0.6821], ["Te", "2d", 0, 0.5, 0.5], ["Te", "4i", 0.1624, 0, 0.8226], ["Te", "4i", 0.1709, 0, 0.3368], ["S", "2b", 0, 0.5, 0]], "relaxed_in": "r²SCAN+rVV10", "starting_structure": "a calculated one from the Alexandria database"}, "ground_state": {"method": "r²SCAN+rVV10", "program": "dft", "energy_above_hull_meV_per_atom": 60, "magnetic_order": "none"}, "notes_on_the_results": {"notes": ["The plasma frequency is 3.59 eV along b, 2.87 at 11° from the normal to the ab plane and 2.55 at 11° from a, with a root mean square of 3.03. On their own k-mesh, these sums have 0.47 states per eV and atom at the Fermi level.", "The resistivity times λ is 22.5 × 10⁻¹⁶ Ω m² along b, 29.9 at 8° from the normal to the ab plane and 37.5 at 8° from a, with a harmonic mean of 28.7."]}, "run_times": {"this_property": ["r²SCAN+rVV10 single point with band energies, 7 runs (11 atoms, 135 k-points): from 16 s (bands at 72 k-points) to 65 s (bands at 1,171 k-points) on 16 vCPUs (AMD EPYC), summing to 4.1 min.", "BoltzTraP2, band interpolation and Boltzmann transport, 4 runs (11 atoms, 5 bands): from 2 s (72 irreducible k-points) to 8 s (1,171 irreducible k-points) on 4 vCPUs, summing to 15 s.", "Together these used 66 vCPU-minutes."]}}